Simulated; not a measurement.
{"material": "amorphous SiO₂/largely crystalline HfO₂ with an oxide layer of 75% Sr and 25% Ga", "family": "dipole layers between amorphous silica and largely crystalline hafnia", "design": {"dopant": "Sr", "codopant": "Ga", "share": 25}, "added_cations_1e14_per_cm2": {"Ga": 1.81, "Sr": 5.44}, "method": "Learned potentials made this structure. NEP89 quenched the two films, and PET-MAD relaxed them, and then, with every mass set to 25 u, melted the middle of the stack at 5000 K, held it at 3200 K for 4.5 ps, cooled it to 1400 K in 9 ps and then to 100 K, and relaxed it. r²SCAN at 500 eV (PAW, Γ point, dipole correction) then relaxed it for up to 12 steps, towards 0.12 eV/Å. Atoms tagged 0 stayed where the potentials put them, and those tagged 2 moved as one body. The undoped stacks' and crystalline oxides' values were calculated beforehand in the DFT code, with the same PAW files. A threshold shift is the vacuum step of a blank, which is the same stack with a layer of HfO₂, less this stack's.", "check_against_measurements": "This method missed its check: for six elements, differences between mean shifts were 0.32 V off, where 0.25 was allowed and predicting no change gives 0.44. That supports a large change's direction, and not its size. The other quantities are unchecked. No measured shift was compared for Ga. Measured with Sr alone, in other stacks: the most negative of five caps of unknown dose (Kirsch et al., Applied Physics Letters, 2008), whose shifts were 0.25 to 0.6 V in size (Sivasubramani et al., VLSI Symposium 2007).", "limits": "There is no silicon channel, gate metal or fixed charge, and the layer was put at the interface by hand. The potentials have no explicit long-range electrostatics. PET-MAD's energies favour large dipoles more than r²SCAN's do, so it probably exaggerates differences between layers. The slab's free faces can set its gap. The melt's height is fixed by an assumed volume for each oxide, which the added thickness mostly repeats.", "note": "This is one small glass. Its step scatters from glass to glass by 0.6 to 1.2 V, depending on the layer, so only the mean of many is a prediction. A state's shares are as the DFT code divides it among the atoms, and another division would give other shares.", "zero_of_the_shifts": "The blank only adds HfO₂ to HfO₂, which should shift nothing, yet its vacuum step lies 0.26 ± 0.05 V from that of the stack with no layer, for an unknown cause. So the zero of these shifts is unsure by about that much, and those from the blank were mostly more negative than the measured ones.", "threshold_shift_of_all_cells_V": {"mean": -0.777, "standard_error": 0.074, "cells": 128, "mean_from_the_stack_with_no_layer": -0.512}, "r2SCAN": {"vacuum_step_hafnia_less_silica_eV": -0.06, "slab_gap_eV": 3.65, "highest_filled_state_shares": {"O": 0.95, "Si": 0.0, "Hf": 0.04, "Sr": 0.01, "Ga": 0.0}, "lowest_empty_state_shares": {"O": 0.6, "Si": 0.09, "Hf": 0.02, "Sr": 0.16, "Ga": 0.13}, "threshold_shift_V": -1.465, "largest_force_left_eV_per_angstrom": 0.546, "dopants": {"Ga": {"effective_coordination_number": 3.53, "oxygen_bond_angstrom": 1.855, "share_of_its_oxygens_on_Si": 0.12, "share_of_its_oxygens_on_Hf": 0.75}, "Sr": {"effective_coordination_number": 4.62, "oxygen_bond_angstrom": 2.482, "share_of_its_oxygens_on_Si": 0.39, "share_of_its_oxygens_on_Hf": 0.61}}, "Si_O_Si_bridges": 45, "oxygens_on_one_Si": 6, "O_O_bonds": 0}, "structure_from_the_learned_potentials": {"cell_angstrom": [10.5, 10.5, 29.0], "elements": "O Si Si O O O Si O O O O Si O Si Si O Si Si O O O Si Si O O O O O O O O O Si O O O Si Si O O O Si O O O O Si O Si O Si O O O O Si O O Si Si O O Si Si O O Si O Si O O O Hf O O Hf O O Hf O O O Hf Hf Hf O O Hf O O Hf O O Hf O O O Hf O O O O O O Hf Hf O O O O O O O O O O O Hf Hf O O O O O O Hf Hf O O Hf O O Hf Hf Hf O O O O Hf O Hf Hf Hf Sr Sr Sr O O Sr Ga O Ga O O O O Sr O O Sr", "tags": "11011110011110101111101110110111100101000000001100000110011111001001000012212211222112212211122211111112211121121222122111212212221122222111122111111111111111111", "positions_angstrom": [[1.722, 2.549, 9.322], [1.622, 7.943, 9.388], [0.545, 3.571, 8.819], [0.49, 2.519, 12.258], [0.045, 4.602, 9.957], [8.415, 3.056, 11.899], [1.94, 3.121, 12.767], [4.433, 6.752, 5.232], [5.133, 9.379, 5.728], [8.433, 9.792, 10.399], [4.839, 5.49, 9.48], [9.939, 6.018, 10.49], [9.034, 0.675, 12.54], [8.955, 9.348, 6.869], [5.589, 10.289, 12.235], [5.259, 4.156, 5.288], [0.511, 8.719, 13.343], [8.483, 9.724, 12.026], [1.566, 9.823, 12.688], [4.51, 2.153, 9.502], [9.102, 5.534, 11.807], [8.358, 6.497, 8.122], [2.752, 9.9, 11.606], [6.716, 4.894, 12.719], [2.97, 3.399, 11.431], [4.256, 7.725, 7.67], [8.713, 6.596, 9.644], [8.148, 6.9, 14.541], [6.817, 6.023, 8.046], [5.536, 0.913, 13.346], [9.567, 8.641, 12.512], [6.951, 9.372, 12.516], [5.716, 1.016, 9.286], [9.848, 2.943, 7.845], [9.446, 10.3, 8.083], [4.168, 9.377, 12.275], [4.066, 5.213, 5.666], [3.041, 2.271, 10.247], [5.896, 3.523, 7.698], [5.955, 1.586, 5.773], [10.474, 4.151, 5.556], [6.244, 3.152, 6.153], [1.408, 8.662, 7.906], [2.59, 8.597, 5.665], [10.284, 9.016, 5.943], [8.441, 7.936, 7.443], [7.772, 4.499, 11.578], [9.735, 1.54, 10.152], [6.064, 0.06, 6.387], [7.864, 3.404, 5.966], [1.165, 8.214, 6.373], [2.559, 4.74, 5.219], [1.379, 4.453, 7.722], [7.327, 1.353, 9.105], [2.84, 0.868, 11.005], [1.242, 4.994, 6.17], [0.971, 6.608, 6.202], [2.546, 6.604, 9.296], [9.587, 1.964, 11.732], [8.723, 0.517, 9.369], [5.644, 0.16, 10.646], [7.087, 4.356, 10.07], [9.262, 3.897, 6.63], [3.867, 6.323, 8.459], [2.417, 8.942, 10.345], [5.434, 0.229, 7.886], [4.122, 8.143, 6.071], [0.454, 7.277, 10.326], [6.134, 4.733, 8.76], [9.126, 5.378, 7.272], [7.634, 10.082, 6.23], [3.843, 5.244, 7.265], [3.818, 1.992, 18.112], [5.55, 7.65, 21.965], [5.549, 10.374, 21.771], [0.346, 2.301, 18.442], [9.05, 7.65, 21.963], [7.302, 5.164, 23.726], [8.878, 8.492, 15.754], [3.998, 1.657, 16.196], [9.052, 10.373, 21.772], [0.299, 2.723, 23.776], [9.05, 3.871, 23.353], [9.058, 4.837, 19.672], [7.243, 2.334, 18.478], [3.799, 5.164, 23.726], [9.048, 2.399, 21.963], [0.307, 7.452, 18.192], [3.799, 7.972, 23.778], [7.299, 2.722, 23.781], [9.071, 10.099, 19.597], [3.814, 1.028, 20.061], [7.288, 6.309, 20.172], [9.051, 9.12, 23.355], [0.3, 7.972, 23.778], [0.301, 10.415, 23.728], [8.957, 6.195, 18.202], [1.921, 4.984, 19.619], [3.784, 5.836, 20.02], [7.198, 9.002, 19.602], [5.799, 6.235, 18.062], [6.897, 8.32, 16.559], [0.253, 1.0, 20.05], [0.299, 5.165, 23.726], [2.05, 3.87, 23.353], [7.394, 7.448, 18.313], [0.301, 6.282, 20.087], [5.665, 0.758, 18.116], [7.3, 10.413, 23.728], [3.948, 8.98, 19.381], [9.05, 3.403, 18.2], [9.052, 5.124, 21.769], [5.282, 3.384, 18.478], [2.051, 10.373, 21.771], [5.55, 5.124, 21.77], [5.55, 2.399, 21.966], [8.989, 0.941, 18.107], [5.55, 3.871, 23.353], [7.299, 6.535, 22.252], [1.759, 6.009, 17.945], [0.082, 2.14, 16.294], [0.297, 3.741, 19.921], [2.05, 2.399, 21.963], [7.293, 3.795, 19.923], [3.8, 2.723, 23.779], [3.8, 1.284, 22.254], [5.662, 5.04, 19.644], [7.3, 7.972, 23.78], [2.049, 5.124, 21.77], [2.05, 9.12, 23.354], [2.306, 3.345, 18.449], [7.332, 1.032, 20.136], [0.299, 6.534, 22.252], [5.551, 9.121, 23.355], [0.298, 1.284, 22.253], [2.05, 7.651, 21.962], [3.8, 10.414, 23.729], [1.833, 8.742, 17.834], [1.974, 0.865, 18.042], [2.052, 9.95, 19.477], [1.189, 7.278, 13.301], [7.299, 1.285, 22.254], [3.799, 6.535, 22.252], [5.498, 10.154, 19.746], [4.839, 3.008, 14.356], [6.039, 0.1, 15.764], [1.785, 0.635, 15.459], [2.67, 2.121, 13.75], [7.253, 2.26, 16.38], [3.72, 7.276, 17.525], [6.583, 6.226, 14.062], [10.354, 7.182, 16.224], [8.906, 1.436, 16.196], [9.125, 8.776, 17.848], [8.384, 10.408, 15.372], [4.857, 6.05, 14.352], [1.767, 4.585, 13.379], [10.36, 5.56, 14.513], [0.16, 9.325, 14.778], [0.257, 8.956, 19.808], [3.218, 6.274, 12.541]]}, "structure_after_r2SCAN": {"cell_angstrom": [10.5, 10.5, 29.0], "elements": "O Si Si O O O Si O O O O Si O Si Si O Si Si O O O Si Si O O O O O O O O O Si O O O Si Si O O O Si O O O O Si O Si O Si O O O O Si O O Si Si O O Si Si O O Si O Si O O O Hf O O Hf O O Hf O O O Hf Hf Hf O O Hf O O Hf O O Hf O O O Hf O O O O O O Hf Hf O O O O O O O O O O O Hf Hf O O O O O O Hf Hf O O Hf O O Hf Hf Hf O O O O Hf O Hf Hf Hf Sr Sr Sr O O Sr Ga O Ga O O O O Sr O O Sr", "tags": "11011110011110101111101110110111100101000000001100000110011111001001000012212211222112212211122211111112211121121222122111212212221122222111122111111111111111111", "positions_angstrom": [[1.676, 2.494, 9.305], [1.601, 7.853, 9.323], [0.545, 3.571, 8.819], [0.339, 2.493, 12.437], [0.1, 4.596, 9.982], [8.265, 2.956, 12.031], [1.956, 2.767, 12.885], [4.433, 6.752, 5.232], [5.133, 9.379, 5.728], [8.355, 9.767, 10.332], [4.842, 5.505, 9.484], [9.896, 5.983, 10.518], [8.981, 0.496, 12.548], [8.955, 9.348, 6.869], [5.561, 10.096, 12.154], [5.259, 4.156, 5.288], [0.416, 8.123, 13.002], [8.417, 9.562, 11.945], [1.516, 9.332, 12.598], [4.425, 2.056, 9.527], [8.993, 5.36, 11.74], [8.358, 6.497, 8.122], [2.712, 9.684, 11.555], [6.457, 4.849, 12.643], [2.876, 3.146, 11.506], [4.256, 7.725, 7.67], [8.64, 6.503, 9.66], [8.213, 6.398, 14.07], [6.817, 6.023, 8.046], [5.576, 0.632, 13.333], [9.491, 8.412, 12.231], [6.891, 9.135, 12.364], [5.689, 0.989, 9.293], [9.848, 2.943, 7.845], [9.446, 10.3, 8.083], [4.136, 9.236, 12.22], [4.066, 5.213, 5.666], [2.943, 2.095, 10.252], [5.896, 3.523, 7.698], [5.955, 1.586, 5.773], [10.474, 4.151, 5.556], [6.244, 3.152, 6.153], [1.408, 8.662, 7.906], [2.59, 8.597, 5.665], [10.284, 9.016, 5.943], [8.441, 7.936, 7.443], [7.606, 4.409, 11.608], [9.662, 1.525, 10.225], [6.064, 0.06, 6.387], [7.864, 3.404, 5.966], [1.165, 8.214, 6.373], [2.559, 4.74, 5.219], [1.379, 4.453, 7.722], [7.295, 1.358, 9.11], [2.651, 0.665, 10.942], [1.242, 4.994, 6.17], [0.971, 6.608, 6.202], [2.492, 6.497, 9.217], [9.462, 1.877, 11.82], [8.691, 0.514, 9.365], [5.604, 0.074, 10.604], [7.03, 4.247, 10.055], [9.262, 3.897, 6.63], [3.867, 6.323, 8.459], [2.502, 8.768, 10.255], [5.434, 0.229, 7.886], [4.122, 8.143, 6.071], [0.331, 7.278, 10.106], [6.134, 4.733, 8.76], [9.126, 5.378, 7.272], [7.634, 10.082, 6.23], [3.843, 5.244, 7.265], [3.554, 0.747, 17.914], [5.282, 6.366, 21.676], [5.281, 9.089, 21.482], [0.102, 1.101, 18.198], [8.782, 6.365, 21.674], [7.034, 3.879, 23.437], [8.909, 7.6, 15.521], [3.779, 0.453, 15.991], [8.784, 9.089, 21.483], [0.031, 1.439, 23.487], [8.782, 2.586, 23.064], [8.788, 3.628, 19.38], [6.957, 1.12, 18.263], [3.531, 3.88, 23.437], [8.78, 1.115, 21.674], [0.09, 6.243, 17.943], [3.531, 6.688, 23.489], [7.031, 1.438, 23.492], [8.812, 8.885, 19.31], [3.55, -0.238, 19.787], [7.037, 5.089, 19.828], [8.783, 7.836, 23.066], [0.032, 6.688, 23.489], [0.032, 9.13, 23.44], [8.735, 4.97, 17.858], [1.683, 3.783, 19.331], [3.534, 4.608, 19.774], [6.92, 7.75, 19.24], [5.527, 5.046, 17.693], [6.796, 7.022, 16.087], [-0.029, -0.241, 19.763], [0.031, 3.88, 23.437], [1.782, 2.586, 23.064], [7.17, 6.202, 17.951], [0.029, 5.042, 19.795], [5.424, -0.462, 17.845], [7.032, 9.128, 23.439], [3.702, 7.75, 19.028], [8.757, 2.169, 17.981], [8.783, 3.839, 21.48], [4.987, 2.196, 18.177], [1.782, 9.088, 21.482], [5.282, 3.84, 21.481], [5.282, 1.115, 21.677], [8.697, -0.264, 17.808], [5.282, 2.586, 23.064], [7.031, 5.251, 21.964], [1.568, 4.844, 17.68], [-0.178, 1.09, 16.085], [0.046, 2.536, 19.629], [1.782, 1.114, 21.674], [6.991, 2.586, 19.66], [3.532, 1.439, 23.49], [3.531, -0.001, 21.965], [5.386, 3.864, 19.328], [7.032, 6.687, 23.491], [1.781, 3.839, 21.481], [1.782, 7.835, 23.065], [2.075, 2.141, 18.186], [7.073, -0.229, 19.861], [0.031, 5.25, 21.963], [5.283, 7.836, 23.066], [0.03, -0.0, 21.964], [1.781, 6.366, 21.673], [3.532, 9.13, 23.44], [1.577, 7.555, 17.566], [1.707, -0.326, 17.771], [1.793, 8.724, 19.198], [0.956, 6.658, 12.621], [7.031, 0.0, 21.966], [3.531, 5.251, 21.963], [5.247, 8.877, 19.454], [4.771, 2.216, 14.79], [5.803, -1.01, 15.438], [1.608, -0.156, 15.127], [2.563, 1.557, 13.68], [6.935, 1.205, 16.159], [3.454, 6.179, 16.988], [6.42, 6.142, 14.19], [10.252, 6.138, 15.936], [8.626, 0.462, 15.954], [8.874, 7.587, 17.609], [8.201, 9.435, 15.079], [4.664, 6.326, 14.342], [2.039, 4.159, 13.67], [10.236, 4.852, 14.008], [0.166, 8.389, 14.565], [0.007, 7.725, 19.54], [3.329, 5.749, 12.42]]}, "run_times": ["melt and quench of 2 cells with the learned potential PET-MAD, 64 runs (161 atoms): 2,079 to 7,228 s each on 4 vCPUs (AMD EPYC, Intel Xeon).", "r²SCAN relaxation, 128 runs (161 atoms): 100 to 903 s each on 16 vCPUs (AMD EPYC, Intel Xeon).", "HSE06 single point, 4 runs (161 atoms): 386 to 603 s each on 16 vCPUs (AMD EPYC)."]}